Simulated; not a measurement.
{"formula": "TiCu0.75Ir0.25Si", "space_group": "Pnma", "property": "random alloy", "of": {"alloy": "TiCu1-xIrxSi", "x": 0.25}, "method": {"name": "r²SCAN on a special quasirandom cell of 60 atoms, at 0 K and without the entropy of mixing", "program": "The DFT code, and icet 4.0 for the arrangement", "known_error": "We have no test on such alloys, and in our tests on eight alloys of two metals, the mixing energy missed the measured or fitted one by 17 meV per atom on average, and by 48 in Cu–Au."}, "notes": ["Neither end member was found to have moments, and the cell was calculated without spin.", "The formation energy is relative to ω-Ti (lower in r²SCAN than its usual form), fcc Cu, fcc Ir and diamond Si."], "values": {"mixing_energy_meV_per_atom": 0.3, "interaction_parameter_eV_per_shared_site": 0.004, "formation_energy_eV_per_atom": -0.695, "density_g_per_cm3": 6.87, "volume_Å3_per_atom": 13.83, "volume_above_vegards_law_percent": 0.2}, "structure": {"cell": {"a": 6.22, "b": 3.722, "c": 7.169}, "sites": [["Ti", "4c", 0.0238, 0.25, 0.1787], [{"Cu": 0.75, "Ir": 0.25}, "4c", 0.1472, 0.25, 0.5622], ["Si", "4c", 0.2636, 0.25, 0.8762]], "relaxed_in": "r²SCAN", "starting_structure": "one between the relaxed TiCuSi and TiIrSi, both begun in the structure of TiCuSi, which is a calculated one from the Materials Project"}, "ground_state": {"method": "r²SCAN", "program": "dft", "energy_above_hull_meV_per_atom": 0}, "notes_on_the_results": {"notes": ["The mixing energy takes the end members on the cell's own k-points, and would be 0.2 meV per atom with them on their usual meshes. In our tests on small cells of metals, the k-points left errors of up to 4 meV per atom in the mixing energy.", "The structure is the supercell's average, in TiCuSi's symmetry, and the atoms lie up to 0.08 Å from its sites. A learned potential took the relaxation's first steps, and DFT finished it."]}, "run_times": {"this_property": ["r²SCAN single point, 13 runs: from 12 s (12 atoms, 240 k-points, light settings) to 67 s (24 atoms, 120 k-points, spin-polarised, light settings) on 4 vCPUs, summing to 5.8 min.", "r²SCAN relaxation (12 atoms, 240 k-points, 6 steps): 29 s on 4 vCPUs (Intel Xeon 6975P-C).", "r²SCAN single point with band energies (12 atoms, 280 k-points, bands at 246 k-points): 8 s on 16 vCPUs (AMD EPYC).", "The learned potential PET-MAD, first guess at the structure, which DFT may not use (12 atoms): 17 s on 4 vCPUs (AMD EPYC).", "r²SCAN single point, 8 runs (12 atoms): from 10 s (192 k-points, light settings) to 32 s (200 k-points, spin-polarised, light settings) on 4 vCPUs (AMD EPYC), summing to 2.8 min.", "r²SCAN single point, 7 runs: from 9 s (12 atoms, 540 k-points) to 2.5 min (60 atoms, 120 k-points) on 16 vCPUs (AMD EPYC), summing to 4.7 min.", "r²SCAN relaxation, 2 runs (6 steps): 11 s (12 atoms, 224 k-points) and 2.8 min (60 atoms, 48 k-points) on 16 vCPUs (AMD EPYC).", "r²SCAN single point with band energies (12 atoms, 240 k-points, bands at 246 k-points): 12 s on 16 vCPUs (AMD EPYC).", "The learned potential PET-MAD, relaxations of the shaken end members, with the choice of their supercell (60 atoms): 30 s on 4 vCPUs (Intel Xeon).", "icet and the learned potential PET-MAD, search for a special quasirandom structure, and its relaxation to start DFT from (60 atoms): 46 s on 4 vCPUs (Intel Xeon).", "Together these used 2.8 vCPU-hours.", "Its runs, timed or not, include those on its pure end members."]}}